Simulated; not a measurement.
{"formula": "C3H6BrLiN2", "space_group": "P2_1/c", "property": "spin–orbit splittings at the band edges", "method": {"name": "r²SCAN with spin–orbit coupling", "program": "dft", "known_error": "In our tests on 11 semiconductors with no atom heavier than tellurium, r²SCAN's split-off energies were typically 5% under the measured ones (in Carrier and Wei, arXiv:cond-mat/0403409), while its gaps are usually too narrow, and its spin splittings have had only one test against measurement (Sakano et al., arXiv:1205.3005)."}, "notes": ["The bands, and so the gap, were made self-consistent with spin–orbit coupling, with no atom moved.", "The crystal has an inversion, which with time reversal keeps every level twofold, so no band's spins are split.", "Coordinates of k are in the reciprocal axes of the conventional cell.", "The remaining notes are on the crystal's structure and ground state.", "The gap in r²SCAN+rVV10 is typically 20 to 30% too narrow, by our tests."], "values": {"r²SCAN_gap_without_the_coupling_eV": 4.82, "r²SCAN_gap_with_the_coupling_eV": 4.81, "valence_top_at": "near k = (0.46, 0, 0.25)", "conduction_bottom_at": "near k = (0.04, 0, 0.08)", "valence_spin_splitting_meV": 0, "valence_spin_splitting_coefficient_α_eV_Å": 0, "conduction_spin_splitting_meV": 0, "conduction_spin_splitting_coefficient_α_eV_Å": 0}, "structure": {"cell": {"a": 4.132, "b": 17.246, "c": 8.595, "beta": 99.01}, "sites": [["Li", "4e", 0.2353, 0.061, 0.4328], ["C", "4e", 0.0141, 0.1331, 0.0062], ["C", "4e", 0.0771, 0.2354, 0.4198], ["C", "4e", 0.2937, 0.6846, 0.7485], ["N", "4e", 0.0804, 0.6991, 0.5986], ["N", "4e", 0.2093, 0.1755, 0.4339], ["H", "4e", 0.2058, 0.607, 0.4608], ["H", "4e", 0.1715, 0.6473, 0.8242], ["H", "4e", 0.1424, 0.0894, 0.9466], ["H", "4e", 0.1707, 0.1529, 0.1125], ["H", "4e", 0.358, 0.7397, 0.807], ["H", "4e", 0.5151, 0.6554, 0.7255], ["Br", "4e", 0.3112, 0.5078, 0.1977]], "relaxed_in": "r²SCAN+rVV10", "starting_structure": "a measured one from the Crystallography Open Database"}, "ground_state": {"method": "r²SCAN+rVV10", "program": "dft", "energy_above_hull_meV_per_atom": 216, "magnetic_order": "none"}, "notes_on_the_results": {"notes": ["Without the coupling, neither edge is a threefold level that lies clear of the other bands, so no split-off energy is given.", "The remaining notes are on the crystal's structure and ground state.", "Its volume ends 7% smaller than in the measured structure from which it began. The calculation leaves out thermal and zero-point expansion."]}, "run_times": {"this_property": ["r²SCAN single point, 2 runs (52 atoms): 8 s (20 k-points) and 15 s (72 k-points) on 16 vCPUs (AMD EPYC).", "r²SCAN single point with band energies, 3 runs (52 atoms, 20 k-points): from 9 s (bands at 20 k-points) to 22 s (bands at 22 k-points) on 16 vCPUs (AMD EPYC), summing to 41 s.", "r²SCAN+SOC single point with band energies (52 atoms, 20 k-points, with a search for the band edges over many further k-points): 24 s on 16 vCPUs (AMD EPYC).", "Together these used 23 vCPU-minutes."]}}